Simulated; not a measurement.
{"formula": "LaFe2P2", "space_group": "I4/mmm", "property": "electron–phonon coupling and superconductivity", "method": {"name": "An attempt at harmonic phonons and their coupling to the electrons by linear response in r²SCAN, without spin–orbit coupling, and then at the isotropic Eliashberg equations, with an assumed μ* of 0.13, the conventional value (arXiv:cond-mat/9604124), which we take at the phonons' root mean square energy", "program": "dft", "known_error": "In our tests on 39 superconductors it gave 0.3 to 5.5 times the measured transition temperature, and typically 1.3 times, on 20 its λ was typically 1.5 times the value inferred from experiment, and a few metals that hardly superconduct, or don't, got transitions of up to 12 K."}, "notes": ["The DFT code relaxed the crystal again in r²SCAN, where its volume is 6.4% smaller, its cell's proportions change by 5% and its atoms move by up to 0.12 Å. Linear response gave its harmonic phonons and their coupling to the electrons, on a mesh that stands for a supercell 11 Å wide. The electrons' smearing of 0.4 eV, with which the phonons were calculated, can hide a weak charge-density wave. For the sums over the Fermi surface, the phonons and their coupling were interpolated onto a much denser mesh.", "Spin fluctuations are left out, and if they are strong here they would lower the transition, or remove it.", "The remaining notes are on the crystal's structure and ground state.", "r²SCAN puts the magnetic metals Cr, Fe and Co too low in energy beside many of their compounds, so one that has been made can seem unstable, most of all where that element is among its competing phases.", "In square sheets of Fe in tetrahedra, r²SCAN gives moments that are too large, and often a gap. Real crystals with such sheets are mostly metals, with smaller moments or, as in FeSe and LiFeAs, no magnetic order.", "r²SCAN can give a metal moments that are too large, or that the real one lacks, and can choose the wrong order."], "caution": "Some of these results are doubtful; see the notes after them.", "structure": {"cell": {"a": 3.807, "c": 11.661}, "sites": [["La", "2a", 0, 0, 0], ["Fe", "4d", 0, 0.5, 0.25], ["P", "4e", 0, 0, 0.3578]], "relaxed_in": "r²SCAN", "starting_structure": "a calculated one from the Materials Project"}, "values": {"electron_phonon_coupling_lambda": null, "superconducting_temperature_K": null}, "measured": ["The measured Sommerfeld coefficient is 19.3 mJ/K² per mole of formula units, by heat capacity, on a polycrystal (Moll et al., arXiv:1410.7741, 2014).", "A measured coefficient includes the enhancement of the electrons' mass by phonons and by spin fluctuations."], "ground_state": {"method": "r²SCAN", "program": "dft", "energy_above_hull_meV_per_atom": 7, "magnetic_order": "antiferromagnetic"}, "notes_on_the_results": {"notes": ["No value is given. The ground state has moments, which a run in PBEsol didn't keep, and this calculation is of the crystal without them.", "The run's numbers follow all the same. They may be far off.", "Coupling: λ = 0.43, with 0.75 states per eV per atom at r²SCAN's Fermi level. The density of states is averaged over much less than 0.1 eV, and a mean over that range differs from it. The phonons that couple have a logarithmic mean of 21.3 meV and a root mean square of 28.2 meV, so λ⟨ω²⟩ = 340 meV². That product goes inversely as the mass of the atoms that move, so it weighs light atoms most, and compares the strength of scattering only between crystals of like masses. The highest phonon is 53.3 meV.", "Phonons under 17.6 meV give half of λ. By wavevector, the 44% of the zone that couples most strongly gives half. The three lowest of the 15 branches give 31%. By the atoms that move, La gives 0.13, Fe gives 0.17 and P gives 0.13.", "Transition: the isotropic Eliashberg equations give 0.62 K with an assumed repulsion of μ* = 0.13 at the phonons' root mean square energy, 1.3 K with 0.10 and 0.24 K with 0.16. McMillan's formula gives 0.74 K, and Allen and Dynes's 0.75 K.", "The anisotropic equations, which let the gap vary over the Fermi surface as it can in a clean crystal, and follow the density of states away from the Fermi level, give 0.96 K. At a quarter of that temperature, the middle 90% of the states at the Fermi level have gaps of 0.093 to 0.213 meV, a spread of 93% of their mean. With a transition under 1 K, that spread is unsure, and isn't among the values.", "The coupling makes the electrons 1 + λ = 1.43 times as heavy, and with that their heat capacity over the temperature is γ = 12.70 mJ/(mol K²) per formula unit. The bands alone give a plasma energy of E = 4.0 eV and a Fermi speed of v = 0.36 × 10⁶ m/s, in the mean over directions. Without defects, the London penetration depth is then ħc√(1 + λ)/E = 58 nm. Mitrović's fit gives a superconducting gap of Δ = 0.0946 meV for the isotropic transition, and so a coherence length of ħv/(πΔ(1 + λ)) = 562 nm.", "With an eighth of the points on the mesh for the Fermi surface, λ comes out 1% lower, and the transition within 0.1 K. The full mesh's density of states is within 3% of the converged one. The phonons' own mesh wasn't refined. The phonons were calculated directly at none of the wavevectors that would double the primitive cell, so an instability there could be missed.", "The remaining notes are on the crystal's structure and ground state.", "In its magnetic order, a distortion strains the crystal by up to 1.5%, which is averaged out in the structure that is given."]}, "run_times": {"this_property": ["r²SCAN single point, 2 runs (5 atoms): 5 s (100 k-points) and 8 s (1,125 k-points) on 4 vCPUs (AMD EPYC).", "r²SCAN relaxation (5 atoms, 512 k-points, 6 steps): 13 s on 4 vCPUs (AMD EPYC).", "r²SCAN DFPT electron–phonon coupling with its ground state, Boltzmann resistivity and Eliashberg equations (5 atoms, 9×9×9 k-mesh, 3×3×3 q-mesh, 22×22×22 fine k- and q-mesh): 17 min on 60 vCPUs (Intel Xeon).", "Together these used 17 vCPU-hours."]}}